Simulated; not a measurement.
{"formula": "SiO2", "space_group": "P3_221", "property": "a dopant's or impurity's charge states, levels and formation energy", "of": {"defect": "interstitial P"}, "series": ["Guests between the atoms in SiO2 (P3_221)", "P between the atoms in different crystals"], "results": {"r²SCAN": {"method": {"name": "r²SCAN supercell at one k-point, searched from several starting structures in PBEsol, with more supplied afterwards, corrected for its size, and set against HSE06's band edges, with the energies of the states that are stable or nearly so from a larger supercell of 162 atoms", "program": "VASP 6.6.1 for the supercells and the alignment of the band edges, and our DFT code for the host's permittivities, gap in HSE06 and competing phases, with our own scripts for the search, the relaxations and the size correction", "known_error": "As it's run here, against 10 measured levels of interstitials (all in Si or Ge), this method was 0.08 eV off on average, or 7% of the gap (18% at worst), where guessing mid-gap is 27% off. Any that it didn't find in the gap (2) count as at its edge. That passed our mark. The tests of the method as it's run here weren't blind: the calculation, and our rules for which values count, were refined after results on those cases had been seen, though nothing was fitted to them. Formation energies were checked only for 8 interstitial 3d metals in Si, and were 0.43 eV (16%) from measured ones on average, and mostly too low.", "formation_energies": "They are VASP's, all lowered by 0.09 eV, which is our DFT code's difference from it on single points at a charge of 0, each with its own elements. That is because VASP's PAW files here are lighter. At a charge of +5 the shifted energy still lies about 0.21 eV above our DFT code's."}, "values": {"host_band_gap_in_HSE06_eV": 7.79, "stable_charges": [5, 3, 2, 1, 0, -1, -3], "further_charges_may_be_stable": true, "transition_levels": [{"charges": "+5/+3", "above_valence_band_eV": 0.4, "below_conduction_band_eV": 7.4}, {"charges": "+3/+2", "above_valence_band_eV": 1.81, "below_conduction_band_eV": 5.99}, {"charges": "+2/+1", "above_valence_band_eV": 2.79, "below_conduction_band_eV": 5.01}, {"charges": "+1/0", "above_valence_band_eV": 3.22, "below_conduction_band_eV": 4.57}, {"charges": "0/-1", "above_valence_band_eV": 5.14, "below_conduction_band_eV": 2.65}, {"charges": "-1/-3", "above_valence_band_eV": 7.39, "below_conduction_band_eV": 0.4}], "formation_energy_with_fermi_level_at_valence_band_top_eV": {"+5": -4.08, "+4": -2.72, "+3": -3.29, "+2": -1.48, "+1": 1.3, "-1": 9.66, "-2": 17.19, "-3": 24.45}, "growth_for_these_energies": {"favours_the_defect": "most", "chemical_potentials_from_elements_at_0_K_eV": {"P": 0.0}, "in_equilibrium_with": ["elemental P"]}, "unpaired_electrons": {"+5": 0, "+3": 0, "+2": 1, "+1": 0, "0": 1, "-1": 0, "-3": 0}, "capture_of_a_carrier": {"charge_before": 1, "captures": "electron", "zero_phonon_line_eV": 4.57, "relaxation_energy_eV": 2.69, "mean_phonon_energy_meV": 58, "huang_rhys_factor": null, "classical_barrier_to_nonradiative_capture_eV": 0.33, "emission_peak_if_radiative_eV": 1.89, "emission_width_at_300_K_eV": 1.03}}, "bader_charges": {"method": "Bader's partition of r²SCAN's density in our DFT code, on VASP's structures and spins, in units of e. They are usually much smaller than formal charges.", "by_the_cell's_charge": {"+5": {"guest": 3.96, "nearest_neighbours": [{"element": "O", "count": 4, "mean_charge": -1.63, "in_the_perfect_crystal": -1.68}]}, "+3": {"guest": 2.13, "nearest_neighbours": [{"element": "O", "count": 1, "mean_charge": -1.58, "in_the_perfect_crystal": -1.68}]}, "+2": {"guest": 1.46, "nearest_neighbours": [{"element": "O", "count": 1, "mean_charge": -1.59, "in_the_perfect_crystal": -1.68}]}, "+1": {"guest": 0.82, "nearest_neighbours": [{"element": "O", "count": 2, "mean_charge": -1.6, "in_the_perfect_crystal": -1.68}]}, "0": {"guest": 0.13, "nearest_neighbours": [{"element": "O", "count": 1, "mean_charge": -1.6, "in_the_perfect_crystal": -1.68}]}, "−1": {"guest": -0.47, "nearest_neighbours": [{"element": "O", "count": 1, "mean_charge": -1.59, "in_the_perfect_crystal": -1.68}]}, "−3": {"guest": -1.82, "nearest_neighbours": [{"element": "Si", "count": 4, "mean_charge": 3.2, "in_the_perfect_crystal": 3.37}, {"element": "O", "count": 2, "mean_charge": -1.67, "in_the_perfect_crystal": -1.68}]}}}, "second_code": {"method": "Our DFT code repeated the stable states in r²SCAN as single points on VASP's structures and spins, with its own PAW files and its own energies of the elements. It then searched each for a lower electronic state, with the spin free and the atoms held. The structures, the band edges, any change in a larger supercell and any hydrogen-like estimate are taken from the first calculation, so those aren't checked.", "levels_above_valence_band": {"(+5/+3)": {"VASP_eV": 0.4, "dft_eV": 0.46, "difference_as_percent_of_the_gap": 0.8}, "(+3/+2)": {"VASP_eV": 1.81, "dft_eV": 1.87, "difference_as_percent_of_the_gap": 0.7}, "(+2/+1)": {"VASP_eV": 2.79, "dft_eV": 2.8, "difference_as_percent_of_the_gap": 0.2}, "(+1/0)": {"VASP_eV": 3.22, "dft_eV": 3.23, "difference_as_percent_of_the_gap": 0.1}, "(0/−1)": {"VASP_eV": 5.14, "dft_eV": 5.18, "difference_as_percent_of_the_gap": 0.5}, "(−1/−3)": {"VASP_eV": 7.39, "dft_eV": 7.36, "difference_as_percent_of_the_gap": -0.5}}, "formation_energy_from_the_elements_in_mid_gap": {"VASP_eV": 4.62, "difference_as_percent": -2.0}, "search_by_charge": {"+5": "It found no state more than 0.05 eV lower.", "+3": "It found no state more than 0.05 eV lower.", "+2": "It found no state more than 0.05 eV lower.", "+1": "It found no state more than 0.05 eV lower.", "0": "It found no state more than 0.05 eV lower.", "−1": "It found no state more than 0.05 eV lower.", "−3": "It found no state more than 0.05 eV lower."}}, "g0w0": {"method": "Our DFT code ran G₀W₀ from r²SCAN, without spin–orbit coupling, on the host's own cell, with a k-mesh of 3×3×3, and on the defect's closed shells, with the supercell's 72 sites and one k-point. A closed shell's quasiparticle gives the level with the atoms held, and our own code corrects that for the cell's size, taking its charge as a point. VASP's energy of the relaxation that follows is added where an electron leaves, and subtracted where one arrives. A level that takes several electrons at once is the mean of its steps. These levels weren't converged in the cell's size or checked against measurements, and a d or f level can depend strongly on the functional from which G₀W₀ starts.", "host's_gap_eV": 9.7, "levels": {"(+3/+2)": {"r²SCAN's_level_as_percent_of_HSE06's_gap": 23, "G₀W₀'s_level_above_its_valence_band_eV": 2.82, "as_percent_of_its_gap": 29, "steps": [{"from_charge": 3, "to_charge": 2, "G₀W₀'s_level_with_the_atoms_held_eV": 5.41, "r²SCAN's_relaxation_energy_in_the_first_supercell_eV": 2.6, "change_in_a_larger_supercell_eV": 0.01}]}, "(+2/+1)": {"r²SCAN's_level_as_percent_of_HSE06's_gap": 36, "G₀W₀'s_level_above_its_valence_band_eV": 3.62, "as_percent_of_its_gap": 37, "steps": [{"from_charge": 1, "to_charge": 2, "G₀W₀'s_level_with_the_atoms_held_eV": 1.37, "r²SCAN's_relaxation_energy_in_the_first_supercell_eV": 2.4, "change_in_a_larger_supercell_eV": -0.15}]}, "(+1/0)": {"r²SCAN's_level_as_percent_of_HSE06's_gap": 41, "G₀W₀'s_level_above_its_valence_band_eV": 4.38, "as_percent_of_its_gap": 45, "steps": [{"from_charge": 1, "to_charge": 0, "G₀W₀'s_level_with_the_atoms_held_eV": 7.7, "change_in_a_larger_supercell_eV": -0.25}]}, "(0/−1)": {"r²SCAN's_level_as_percent_of_HSE06's_gap": 66, "G₀W₀'s_level_above_its_valence_band_eV": 6.21, "as_percent_of_its_gap": 64, "steps": [{"from_charge": -1, "to_charge": 0, "G₀W₀'s_level_with_the_atoms_held_eV": 3.98, "r²SCAN's_relaxation_energy_in_the_first_supercell_eV": 1.94, "change_in_a_larger_supercell_eV": 0.29}]}, "(−1/−3)": {"r²SCAN's_level_as_percent_of_HSE06's_gap": 95, "G₀W₀'s_level_above_its_valence_band_eV": 8.77, "as_percent_of_its_gap": 90, "steps": [{"from_charge": -1, "to_charge": -2, "G₀W₀'s_level_with_the_atoms_held_eV": 10.64, "r²SCAN's_relaxation_energy_in_the_first_supercell_eV": 1.51, "change_in_a_larger_supercell_eV": 0.01}, {"from_charge": -3, "to_charge": -2, "G₀W₀'s_level_with_the_atoms_held_eV": 6.45, "r²SCAN's_relaxation_energy_in_the_first_supercell_eV": 1.95, "change_in_a_larger_supercell_eV": 0.02}]}}}}, "HSE06": {"method": {"name": "HSE06 supercell at one k-point, with the atoms relaxed from where r²SCAN left them after a search in PBEsol, and also from where the other hybrid did, and from the structures that were supplied afterwards, and corrected for its size, with r²SCAN's changes of energy in a larger supercell of 162 atoms", "program": "Our DFT code, after the semilocal runs in VASP 6.6.1, with our own scripts for the search, the relaxations and the size correction", "known_error": "As it's run here, against 9 measured levels of interstitials (all in Si or Ge), this method was 0.13 eV off on average, or 12% of the gap (28% at worst), where guessing mid-gap is 26% off. Any that it didn't find in the gap (2) count as at its edge. That missed our pass mark, since it lacked over a fifth of the levels. It gave no value for 1 more. The tests of the method as it's run here weren't blind: the calculation, and our rules for which values count, were refined after results on those cases had been seen, though nothing was fitted to them."}, "values": {"host_band_gap_eV": 7.82, "stable_charges": [5, 3, 2, 1, 0, -1, -3], "further_charges_may_be_stable": true, "transition_levels": [{"charges": "+5/+3", "above_valence_band_eV": 0.47, "below_conduction_band_eV": 7.35}, {"charges": "+3/+2", "above_valence_band_eV": 1.84, "below_conduction_band_eV": 5.98}, {"charges": "+2/+1", "above_valence_band_eV": 2.85, "below_conduction_band_eV": 4.97}, {"charges": "+1/0", "above_valence_band_eV": 3.3}, {"charges": "0/-1", "above_valence_band_eV": 5.14, "below_conduction_band_eV": 2.69}, {"charges": "-1/-3", "above_valence_band_eV": 7.36, "below_conduction_band_eV": 0.46}]}}, "DD-RSH-CAM": {"method": {"name": "DD-RSH-CAM supercell at one k-point, with the atoms relaxed from where r²SCAN left them after a search in PBEsol, and also from where the other hybrid did, and from the structures that were supplied afterwards, and corrected for its size, with r²SCAN's changes of energy in a larger supercell of 162 atoms", "program": "Our DFT code, after the semilocal runs in VASP 6.6.1, with our own scripts for the search, the relaxations and the size correction", "known_error": "As it's run here, against 9 measured levels of interstitials (all in Si or Ge), this method was 0.23 eV off on average, or 20% of the gap (54% at worst), and mostly too high, where guessing mid-gap is 26% off. Any that it didn't find in the gap (2) count as at its edge. That missed our pass mark, since it lacked over a fifth of the levels. It gave no value for 1 more. The tests of the method as it's run here weren't blind: the calculation, and our rules for which values count, were refined after results on those cases had been seen, though nothing was fitted to them."}, "values": {"host_band_gap_eV": 10.96, "stable_charges": [5, 3, 2, 1, 0, -1, -3], "further_charges_may_be_stable": true, "transition_levels": [{"charges": "+5/+3", "above_valence_band_eV": 2.64, "below_conduction_band_eV": 8.32}, {"charges": "+3/+2", "above_valence_band_eV": 3.68, "below_conduction_band_eV": 7.28}, {"charges": "+2/+1", "above_valence_band_eV": 4.84, "below_conduction_band_eV": 6.13}, {"charges": "+1/0", "above_valence_band_eV": 5.32}, {"charges": "0/-1", "above_valence_band_eV": 7.48, "below_conduction_band_eV": 3.49}, {"charges": "-1/-3", "above_valence_band_eV": 9.66, "below_conduction_band_eV": 1.31}]}}}, "formation_energy_from_the_elements_in_mid_gap": {"about": "The guest comes from its element at 0 K, and any atom that it replaces returns to its own, so no compound limits their chemical potentials. The Fermi level is in the middle of HSE06's gap, and each method has its own lowest charge there. The elements have r²SCAN's structures and magnetic orders in each method, but for weak moments and moves worth under 0.05 eV, and any change that r²SCAN found in a larger supercell is added in each, unless the notes on HSE06 say otherwise. Unless it's noted otherwise, the r²SCAN and rev-vdW-DF2 values are VASP's, shifted by our DFT code's difference from it on single points in r²SCAN. The HSE06 value comes from the same code and supercells as its levels, with no dispersion forces. The rev-vdW-DF2 value comes from single points in VASP on r²SCAN's structures and spins, at each charge within 0.5 eV of the lowest in r²SCAN. HSE06's and rev-vdW-DF2's formation energies haven't been checked against measurements.", "r²SCAN": {"program": "VASP, shifted towards our DFT code", "charge": 0}, "HSE06": {"program": "our DFT code", "charge": 0, "energy_eV": 4.63, "by_charge_with_fermi_level_at_valence_band_top_eV": {"+5": -4.3, "+3": -3.36, "+2": -1.52, "+1": 1.33, "0": 4.63, "−1": 9.77, "−3": 24.5}}, "rev-vdW-DF2": {"program": "VASP, shifted towards our DFT code", "charge": 0, "energy_eV": 4.28}}, "explaining_quantities": {"about": "These are for the first supercell, and the charges that came out stable, except those whose energy is only an estimate. Each functional relaxes from the last one's structure, and stops once it's predicted to gain under 8 meV more (16 in r²SCAN, after its first step), so distances may be a few hundredths of an Å off its own minimum, or still the last one's. One k-point can split bonds that should be equal, by as much as 6% for a soft centre in a narrow gap, and so a splitting of that size doesn't show a real distortion. A guest's move off its site may be false too. Orbitals are Kohn–Sham ones at the supercell's one k-point, which misses the band edges, and count from that functional's own valence-band top with no correction for the cell's charge, so they aren't transition levels. The nearest atoms needn't all be bonded.", "host_band_edges_on_r²SCAN's_structure_with_the_mean_potentials_aligned": {"r²SCAN": {"valence_band_top_eV": 0.0, "conduction_band_bottom_eV": 6.6}, "HSE06": {"valence_band_top_eV": -0.89, "conduction_band_bottom_eV": 6.9}}, "host_static_permittivity_in_r²SCAN_principal_values": [4.4, 4.4, 4.6], "r²SCAN": {"moments_and_shares": "within VASP's atomic spheres", "by_charge": {"+5": {"nearest_atoms_Å": {"O": [1.49, 1.5, 1.5, 1.67]}, "largest_move_of_a_host_atom_Å": 2.92, "the_cell's_moment_μB": 0, "highest_filled_orbital": {"eV": 0.12, "percent_on_the_guest": 0}, "lowest_empty_orbital": {"eV": 5.93, "percent_on_the_guest": 5}}, "+3": {"nearest_atoms_Å": {"O": [1.5, 1.88, 2.08, 2.47]}, "largest_move_of_a_host_atom_Å": 1.49, "the_cell's_moment_μB": 0, "highest_filled_orbital": {"eV": 0.02, "percent_on_the_guest": 0}, "lowest_empty_orbital": {"eV": 4.34, "percent_on_the_guest": 59}}, "+2": {"nearest_atoms_Å": {"O": [1.57, 2.03, 2.62, 2.65]}, "largest_move_of_a_host_atom_Å": 1.44, "the_cell's_moment_μB": 1, "moment_on_the_guest_μB": 0.4, "highest_filled_orbital": {"eV": 2.32, "percent_on_the_guest": 64}, "lowest_empty_orbital": {"eV": 4.61, "percent_on_the_guest": 69}}, "+1": {"nearest_atoms_Å": {"O": [1.6, 1.95, 2.7], "Si": [2.24]}, "largest_move_of_a_host_atom_Å": 0.94, "the_cell's_moment_μB": 0, "highest_filled_orbital": {"eV": 1.73, "percent_on_the_guest": 43}, "lowest_empty_orbital": {"eV": 5.12, "percent_on_the_guest": 54}}, "0": {"nearest_atoms_Å": {"O": [1.65, 2.86], "Si": [2.17, 2.81]}, "largest_move_of_a_host_atom_Å": 0.94, "the_cell's_moment_μB": 1, "moment_on_the_guest_μB": 0.37, "highest_filled_orbital": {"eV": 2.94, "percent_on_the_guest": 61}, "lowest_empty_orbital": {"eV": 5.0, "percent_on_the_guest": 65}}, "-1": {"nearest_atoms_Å": {"O": [1.62, 2.87], "Si": [2.16, 2.17]}, "largest_move_of_a_host_atom_Å": 1.85, "the_cell's_moment_μB": 0, "highest_filled_orbital": {"eV": 2.68, "percent_on_the_guest": 46}, "lowest_empty_orbital": {"eV": 6.72, "percent_on_the_guest": 19}}, "-3": {"nearest_atoms_Å": {"Si": [2.29, 2.38, 2.38, 2.43], "O": [2.6, 2.69]}, "largest_move_of_a_host_atom_Å": 1.16, "the_cell's_moment_μB": 0, "highest_filled_orbital": {"eV": 3.45, "percent_on_the_guest": 39}, "lowest_empty_orbital": {"eV": 7.3, "percent_on_the_guest": 2}}}}, "HSE06": {"moments_and_shares": "Hirshfeld's and Voronoi's, in our DFT code", "by_charge": {"+5": {"nearest_atoms_Å": {"O": [1.49, 1.5, 1.5, 1.67]}, "largest_move_of_a_host_atom_Å": 2.92, "the_cell's_moment_μB": 0, "highest_filled_orbital": {"eV": 0.14, "percent_on_the_guest": 0}, "lowest_empty_orbital": {"eV": 7.22, "percent_on_the_guest": 3}}, "+3": {"nearest_atoms_Å": {"O": [1.52, 1.83, 1.88, 2.63]}, "largest_move_of_a_host_atom_Å": 1.57, "the_cell's_moment_μB": 0, "highest_filled_orbital": {"eV": 0.04, "percent_on_the_guest": 2}, "lowest_empty_orbital": {"eV": 6.18, "percent_on_the_guest": 52}}, "+2": {"nearest_atoms_Å": {"O": [1.56, 1.98, 2.59, 2.69]}, "largest_move_of_a_host_atom_Å": 1.47, "the_cell's_moment_μB": 1, "moment_on_the_guest_μB": 0.68, "highest_filled_orbital": {"eV": 2.81, "percent_on_the_guest": 65}, "lowest_empty_orbital": {"eV": 5.88, "percent_on_the_guest": 65}}, "+1": {"nearest_atoms_Å": {"O": [1.6, 1.92, 2.62], "Si": [2.23]}, "largest_move_of_a_host_atom_Å": 1.01, "the_cell's_moment_μB": 0, "highest_filled_orbital": {"eV": 1.88, "percent_on_the_guest": 49}, "lowest_empty_orbital": {"eV": 6.6, "percent_on_the_guest": 49}}, "0": {"nearest_atoms_Å": {"O": [1.65, 2.86], "Si": [2.16, 2.81]}, "largest_move_of_a_host_atom_Å": 0.95, "the_cell's_moment_μB": 1, "moment_on_the_guest_μB": 0.66, "highest_filled_orbital": {"eV": 3.32, "percent_on_the_guest": 63}, "lowest_empty_orbital": {"eV": 6.1, "percent_on_the_guest": 62}}, "-1": {"nearest_atoms_Å": {"O": [1.61, 2.84], "Si": [2.16, 2.19]}, "largest_move_of_a_host_atom_Å": 1.87, "the_cell's_moment_μB": 0, "highest_filled_orbital": {"eV": 3.03, "percent_on_the_guest": 51}, "lowest_empty_orbital": {"eV": 8.0, "percent_on_the_guest": 27}}, "-3": {"nearest_atoms_Å": {"Si": [2.29, 2.36, 2.37, 2.41], "O": [2.61, 2.67]}, "largest_move_of_a_host_atom_Å": 1.16, "the_cell's_moment_μB": 0, "highest_filled_orbital": {"eV": 3.7, "percent_on_the_guest": 47}, "lowest_empty_orbital": {"eV": 8.5, "percent_on_the_guest": 1}}}}, "DD-RSH-CAM": {"moments_and_shares": "Hirshfeld's and Voronoi's, in our DFT code", "by_charge": {"+5": {"nearest_atoms_Å": {"O": [1.47, 1.48, 1.49, 1.64]}, "largest_move_of_a_host_atom_Å": 2.96, "the_cell's_moment_μB": 0, "highest_filled_orbital": {"eV": 0.18, "percent_on_the_guest": 0}, "lowest_empty_orbital": {"eV": 10.52, "percent_on_the_guest": 2}}, "+3": {"nearest_atoms_Å": {"O": [1.5, 1.75, 1.84], "Si": [2.61]}, "largest_move_of_a_host_atom_Å": 1.62, "the_cell's_moment_μB": 0, "highest_filled_orbital": {"eV": 0.38, "percent_on_the_guest": 44}, "lowest_empty_orbital": {"eV": 9.62, "percent_on_the_guest": 50}}, "+2": {"nearest_atoms_Å": {"O": [1.55, 1.86, 2.59, 2.78]}, "largest_move_of_a_host_atom_Å": 1.55, "the_cell's_moment_μB": 1, "moment_on_the_guest_μB": 0.69, "highest_filled_orbital": {"eV": 3.48, "percent_on_the_guest": 67}, "lowest_empty_orbital": {"eV": 9.23, "percent_on_the_guest": 64}}, "+1": {"nearest_atoms_Å": {"O": [1.56, 1.92, 2.62], "Si": [2.24]}, "largest_move_of_a_host_atom_Å": 0.96, "the_cell's_moment_μB": 0, "highest_filled_orbital": {"eV": 2.61, "percent_on_the_guest": 53}, "lowest_empty_orbital": {"eV": 9.8, "percent_on_the_guest": 48}}, "0": {"nearest_atoms_Å": {"O": [1.62, 2.91], "Si": [2.15, 2.79]}, "largest_move_of_a_host_atom_Å": 0.98, "the_cell's_moment_μB": 1, "moment_on_the_guest_μB": 0.68, "highest_filled_orbital": {"eV": 4.01, "percent_on_the_guest": 66}, "lowest_empty_orbital": {"eV": 9.37, "percent_on_the_guest": 61}}, "-1": {"nearest_atoms_Å": {"O": [1.59, 2.83], "Si": [2.15, 2.18]}, "largest_move_of_a_host_atom_Å": 1.94, "the_cell's_moment_μB": 0, "highest_filled_orbital": {"eV": 3.96, "percent_on_the_guest": 55}, "lowest_empty_orbital": {"eV": 11.17, "percent_on_the_guest": 25}}, "-3": {"nearest_atoms_Å": {"Si": [2.09, 2.13], "O": [2.87, 2.97]}, "largest_move_of_a_host_atom_Å": 1.59, "the_cell's_moment_μB": 0, "highest_filled_orbital": {"eV": 4.73, "percent_on_the_guest": 67}, "lowest_empty_orbital": {"eV": 11.33, "percent_on_the_guest": 1}}}}}, "structure": {"host": {"relaxed_in": "r²SCAN", "relaxed_by": "our DFT code", "cell": {"a": 4.92, "c": 5.416}, "sites": [["Si", "3a", 0.4689, 0, "2/3"], ["O", "6c", 0.1439, 0.7308, 0.5489]], "starting_structure": "a measured one from the Crystallography Open Database"}, "defect_in_r²SCAN": {"supercell_vectors_Å": [[-4.92, -8.521, 0.0], [-9.839, 0.0, 0.0], [0.0, 0.0, -10.832]], "the_16_nearest_atoms_from_the_guest_by_charge_Å": {"+5": [["O", 1.27, -0.24, -0.75], ["O", -1.19, 0.21, -0.88], ["O", 0.09, 0.96, 1.16], ["O", -0.23, -1.46, 0.78], ["Si", 1.02, -2.2, 1.75], ["Si", 1.01, 2.22, 1.83], ["Si", 2.38, 0.15, -1.99], ["Si", -2.58, 0.0, -1.81], ["Si", -1.61, -2.19, 1.74], ["O", 2.12, -1.13, 2.26], ["O", 1.88, 2.7, 0.58], ["O", -2.4, -1.03, 2.4], ["O", 1.87, 1.53, -2.65], ["O", -1.02, 3.37, -1.17], ["O", -2.94, 2.32, 0.39], ["O", -3.65, -0.54, -0.78]], "+3": [["O", 1.41, 0.43, 0.31], ["O", -0.94, 0.61, 1.5], ["O", -0.33, -1.65, 1.22], ["O", -1.37, 1.99, -0.5], ["O", 0.54, -0.79, -2.48], ["Si", -2.29, 1.34, 0.66], ["Si", -0.65, -0.7, 2.57], ["O", 1.18, -2.58, -0.63], ["O", -1.97, -1.22, -1.86], ["O", -3.13, 0.12, 0.11], ["Si", 2.63, 1.48, 0.85], ["Si", 0.33, -3.1, 0.65], ["Si", 1.53, -1.99, -2.08], ["Si", -1.01, -0.73, -3.05], ["O", 0.73, -0.42, 3.27], ["O", 1.82, 2.68, 1.48]], "+2": [["O", 1.4, -0.36, 0.61], ["O", -1.23, 0.1, 1.61], ["O", -2.06, 1.58, -0.36], ["O", 0.26, -1.27, -2.31], ["Si", 2.48, 0.83, 1.06], ["Si", -2.64, 0.74, 0.89], ["O", -0.89, -2.46, 1.54], ["Si", -0.93, -1.26, 2.61], ["O", 0.05, 2.55, -1.69], ["O", 1.63, 2.07, 1.62], ["O", 0.76, -3.13, -0.46], ["O", -2.26, -1.69, -1.65], ["Si", -1.28, 2.91, -0.87], ["Si", 1.19, -2.51, -1.85], ["Si", -1.3, -1.19, -2.83], ["O", 0.5, -0.99, 3.28]], "+1": [["O", 0.73, 1.42, 0.11], ["O", 0.9, -1.09, 1.35], ["Si", -1.7, 1.06, 0.98], ["O", -0.28, -2.67, -0.25], ["Si", 1.49, 2.01, -1.25], ["O", 1.4, 0.82, -2.33], ["O", -2.26, 1.83, -0.35], ["Si", 0.89, -2.72, 0.81], ["O", -2.65, -0.15, 1.42], ["O", -2.22, -1.42, -1.62], ["Si", 2.06, -0.41, 2.42], ["O", -1.38, 2.12, 2.15], ["O", 3.03, 0.38, 1.42], ["Si", -1.74, -2.8, -0.94], ["O", 2.89, -1.21, -1.63], ["Si", 2.07, -0.55, -2.86]], "0": [["O", 0.46, 1.55, -0.35], ["Si", -1.8, 1.05, 0.58], ["Si", 1.41, 1.8, -1.63], ["O", -0.08, -2.8, -0.59], ["O", 1.28, -2.18, 1.59], ["O", 1.29, 0.55, -2.65], ["O", -2.81, -0.07, 1.11], ["O", 2.93, -0.19, 0.85], ["O", 1.19, 0.21, 2.82], ["O", -2.42, 1.74, -0.76], ["Si", 2.12, -0.88, 2.09], ["O", -1.98, -1.52, -1.94], ["O", -1.52, 2.18, 1.71], ["Si", 1.1, -3.26, 0.4], ["Si", -1.52, -2.93, -1.29], ["O", 2.87, 1.91, -0.96]], "-1": [["O", -0.07, 0.75, -1.43], ["Si", 1.74, -1.16, -0.55], ["Si", 0.71, 1.51, 1.39], ["O", -2.29, -0.39, -1.68], ["O", -0.16, 1.13, 2.72], ["Si", -1.65, 1.06, -2.22], ["O", 0.22, 2.88, 0.68], ["O", 1.09, -2.52, -1.14], ["O", -2.4, -1.74, 0.64], ["O", 2.69, -1.49, 0.72], ["O", 2.61, -0.47, -1.73], ["O", -1.84, 2.34, -1.14], ["O", -0.26, -2.76, 1.88], ["O", 2.25, 1.63, 1.92], ["Si", -3.22, -1.0, -0.54], ["Si", -0.76, 3.36, -0.54]], "-3": [["Si", 2.14, 0.76, 0.24], ["Si", 1.24, -1.38, -1.48], ["Si", -0.95, -0.94, 1.98], ["Si", -2.23, 0.94, 0.26], ["O", 2.44, -0.71, -0.56], ["O", -1.9, 0.44, 1.85], ["O", 1.56, 2.22, 0.92], ["O", -1.12, -2.39, 1.15], ["O", -1.96, 1.82, -1.15], ["O", 0.28, -0.92, -2.81], ["O", 0.43, -0.84, 2.88], ["O", 0.72, -2.85, -0.9], ["O", -3.3, -0.2, -0.31], ["Si", -0.13, -3.38, 0.37], ["O", 3.15, 0.37, 1.57], ["O", 3.07, 1.57, -0.92]]}}}, "notes": {"on all the methods": ["Charges from +5 to −3 were calculated, in a supercell of 72 atoms whose images lie 9.8 Å apart. There, at one mean-value k-point, away from Γ, VASP relaxed 245 defect structures with PBEsol, and then, with r²SCAN, the best at each charge that the defect held. A relaxation stops, often at its first step in the second functional, once it is predicted to gain under 4 meV more in the first or 8 meV in the second (16 after its first step), and that gain is counted. One that runs out of steps may have up to 50 meV left. The size correction (after Kumagai and Oba) uses a static permittivity of 4.4 to 4.6 by axis. Of the structures in PBEsol, 168 began from random places, at charges of +3, +2, +1, 0, −1, −2 and −3, and four of these came to no usable end. An earlier best structure at each such charge was also relaxed further in PBEsol, towards a tolerance of 0.2 meV. Where PBEsol left other forms near the best there, the lowest few were relaxed in r²SCAN too. Last, eleven in PBEsol began from the best structure of a nearby charge. That stage, with its finds carried to nearby charges, lowered the first supercell's own state by 0.37 eV at +3, 0.28 eV at +2, 0.27 eV at +1 and 0.12 eV at −1. Since the first supercell's size can decide between close structures, nine more of them, at charges of +1, −2 and −3, were relaxed in r²SCAN in a larger one too. So were two that came of relaxing a winner's structure at a nearby charge in the first supercell, at charges of 0 and −1. For the charge +1 such a structure lies 0.13 eV (2% of HSE06's gap) below the earlier choice there, and 0.21 eV above it in the first supercell. It takes that one's place in both cells. For the charge 0 such a structure lies 0.10 eV (1% of HSE06's gap) below the earlier choice there, and 0.08 eV above it in the first supercell. It began from a structure that had won at +1, and takes the earlier one's place in both cells. For the charge −2 such a structure lies 0.22 eV (3% of HSE06's gap) below the earlier choice there, and 0.03 eV above it in the first supercell. It takes that one's place in both cells. For the charge −3 such a structure lies 0.41 eV (5% of HSE06's gap) below the earlier choice there, and 0.24 eV above it in the first supercell. It takes that one's place in both cells. Unless it was supplied later, a structure that was replaced didn't go on to the hybrids, in which it could be the lower. After all that, five more structures were supplied, since earlier runs suggested a lower state or a further stable charge. At +1 there was one from an earlier pass of this study, which only a hybrid had reached. At −3 there was one that this study's own search had found and set aside, since atoms that it pushes outwards end in the far half of the first supercell. At −1 there was one that we had reached by relaxations, at this charge or others, from a structure that a separate search of ours by DFT had found for the same defect in another supercell. At +5 and +4 there were two that we had reached by relaxations, at this charge or others, from a starting structure with the guest in a host atom's place and that atom beside it. Each was relaxed in r²SCAN in the first supercell and, if it was sound there, in the larger one, which decides. That lowered r²SCAN's own state by 0.24 eV at −1. At +5 and +4 it gave the only state that the defect holds by itself in r²SCAN. At +1 and −3 it gave no clearly lower state that is counted in r²SCAN. This study's search in PBEsol hadn't reached +5 and +4. Each form that we had reached so was also tried in PBEsol at any nearby charge where it seemed promising, and only the best were supplied. A form that had been set aside was also relaxed in PBEsol at any nearby charges that the defect held, and was supplied there only if it then seemed likely to win.", "But for what was supplied, only its likeliest places and some random ones were calculated, so a lower one may have been missed.", "A guest that takes a host atom's site, and leaves that atom between the others, can count as this defect too, but the search often misses such forms. The values aren't compared with those of the two as separate defects, which may cost less.", "Only the nearest neighbours are listed, so longer bonds may be left out.", "Every value leaves out spin–orbit coupling, which in r²SCAN hardly changes the host's gap.", "The host was relaxed with its symmetry kept. On a coarser k-mesh that both codes took, VASP's gap with the supercell's PAW files differs from our DFT code's in HSE06 by −0.005 eV (−0.1%), and in DD-RSH-CAM by −0.001 eV (+0.0%).", "DD-RSH-CAM's share of exact exchange comes from the electronic permittivity in r²SCAN, and wasn't made self-consistent. Fitted to the screening in the random-phase approximation on r²SCAN's bands, its inverse range is 1.42 Å⁻¹.", "The search can still miss a lower structure. In 91 settled defects of a random sample, twelve further random starting structures at each charge that they held lowered the least energy at some Fermi level by over 0.1 eV in 11, in r²SCAN's first supercell. The median of those falls was 0.4 eV (17% of the gap), and the largest 1.9 eV. Counting unstable charges too, 27 of 424 states fell by over 0.1 eV. This record's search had one more round than was tested there, and how often that still misses a structure wasn't measured.", "At a charge of +3, +2, +1 and −1, the search's last stage replaced its earlier state, for a gain of under 0.5 eV. That earlier state could still be the lower in a larger supercell or a hybrid.", "To scale any error here, 0.1 eV is 1.3% of this crystal's gap in HSE06. The tests and other runs of ours that the methods' notes cite mostly used earlier builds of the programs."], "on r²SCAN": ["Aligned by the mean electrostatic potential, HSE06's valence-band top lies 0.89 eV below r²SCAN's, and its conduction-band bottom 0.30 eV above r²SCAN's, whose gap is 6.60 eV with the supercell's settings. Unless it is said below, a deep level stays put while those edges move, so its depth changes by that edge's shift.", "With r²SCAN, VASP also relaxed the states that are stable or nearly so in a larger supercell, of 162 atoms whose images lie 13.8 Å apart, and corrected them likewise. That changed their energies by +0.80 eV at +5, +0.34 eV at +4, −0.06 eV at +3, −0.05 eV at +2, −0.20 eV at +1, −0.45 eV at 0, −0.16 eV at −1, −0.15 eV at −2 and −0.13 eV at −3. The results include those changes, while the structures are the first cell's. Any other charge takes the change of the nearest one that was repeated, or of that one's earlier structure where the larger cell chose another. Counting from the valence-band top, and with the structures that the larger cell chose, the first cell alone gave (+5/+3) at 0.83 eV; (+3/+2) at 1.80 eV; (+2/+1) at 2.94 eV; (+1/0) at 3.47 eV; (0/−1) at 4.85 eV; (−1/−3) at 7.38 eV. A still larger cell might move (+5/+3), (+2/+1), (+1/0), (0/−1) and the formation energy by up to as much again, either way.", "The level (+5/+3) takes more than one electron at once (negative U), and there the charge +4 lies 0.97 eV higher. The level (−1/−3) takes more than one electron at once (negative U), and there the charge −2 lies 0.13 eV higher.", "At a charge of −3, it has 4 Si at 2.29 to 2.43 Å and 2 O at 2.60 to 2.69 Å, and one O atom has moved 1.2 Å away from it. At a charge of −1, it has 1 O at 1.62 Å, and one O atom has moved 1.9 Å off its site. At a charge of 0, with one unpaired electron and 69% of the atoms' spin on one P, it has 1 O at 1.65 Å, and 2 O atoms have moved 0.7 to 0.9 Å away from it. At a charge of +1, it has 2 O at 1.60 to 1.95 Å, and 4 O atoms have moved 0.7 to 0.9 Å off their sites. At a charge of +2, with one unpaired electron and 71% of the atoms' spin on one P, it has 1 O at 1.57 Å, and one Si atom has moved 1.4 Å away from it.", "At a charge of +1 the defect can capture an electron from the conduction-band bottom, which frees 4.57 eV. The atoms then move, by 11.5 amu^½ Å in mass-weighted distance, and give 2.69 eV to phonons, so the emission peaks at 1.89 eV. That relaxation includes its change of −0.38 eV from the first supercell to the larger one in r²SCAN, since that cell changed the two charges' energies unequally. The motion and its forces are only those within the cell. By the forces that set off that motion, the phonons' mean energy is 58 meV. That makes the band 0.93 eV wide at half its height in the cold, and 1.03 eV at 300 K. The two states' parabolas cross 0.33 eV up, which is the classical barrier to capture without light. Any error in HSE06's gap passes into these energies. Stiff modes rule the phonons' mean energy, and far softer ones the atoms' motion, so that Huang–Rhys factor can't be trusted. In our tests of an earlier version of this method in GaN, emission peaks were 0.15 to 0.9 eV too low, or 4 to 26% of its gap.", "At a charge of +5 even the tetrahedra far from the defect turn, though they keep their bonds, so the energy there depends more than usual on the cell's size. At a charge of +5 the correction for the cell's size is 8.8 eV. It takes the charge as a point, and hasn't been tested here at so high a charge, so what rests on that state is less sure than usual. The study stops at a charge of +5, though the defect may have more electrons to lose. So a level may be missing, and the formation energy too high where the Fermi level is low.", "With the Fermi level less than 1.10 eV above the valence-band top its energy is below zero, so it would form until it had pushed the Fermi level back.", "The size correction reaches 8.8 eV in the first supercell, so the energy at a charge of +5, +4, +3, +2 and −3 is less sure. The level (+5/+3) lies inside r²SCAN's own valence band, and would leave the gap if it moved with that edge to HSE06's. By this method, the last hole at a charge of +5 is bound hardly more deeply, if at all, than one that traps itself in the perfect crystal, which gains 0.68 eV with its self-interaction avoided. So it may belong or pass to the host, and that charge may not be stable. Its structure at a charge of +5 and +3 isn't described here, and may differ by bonds that are broken or made. HSE06 often makes so wide a gap too narrow, by a few tenths of an eV or, in the widest, by over 2 eV, so levels may lie further from one edge or both than is given, and one just inside the true gap may be missed. The edges' error also passes into the formation energies of charged states, and of those with a shallow or localised carrier.", "The chemical potentials rest on energies at 0 K in r²SCAN, by our DFT code, of the elements, the host and any competing phases, each relaxed within its symmetry and searched for lower magnetic states in small cells. Those phases were picked from lists of known and predicted crystals by earlier calculations and learned potentials' estimates, so one may have been missed. Unmeasured cells that seem to be only the host with a little of the guest weren't counted."], "on HSE06": ["Our DFT code then relaxed the perfect cell and 14 of the defect's structures in HSE06, on the same lattice. The perfect cell's atoms moved by up to 0.02 Å, which gained 0.04 eV, and the defect's structures were given the same moves beforehand. The valence-band top and the gap of 7.82 eV are HSE06's by our DFT code for the crystal's own cell, whose atoms were relaxed likewise, but on a k-mesh and with its symmetry kept. That widened the gap by 0.03 eV.", "At each structure's end our DFT code searched for a lower electronic state, with the net spin free. The atoms were held in that search, so it can miss a state that is lower only once they have moved. For the states that count it found none more than 0.03 eV lower.", "At a charge of +3 the defect was also relaxed from the structure and spin that it has in DD-RSH-CAM, which gave the state that counts, whose gain on relaxing is from there. At a charge of +1 the defect was also relaxed from the structure and spin that it has in DD-RSH-CAM, which gave the state that counts, whose gain on relaxing is from there. Last, this hybrid relaxed the defect straight from each supplied structure. At +5, +4 and −1 that gave the state that counts, whose gain on relaxing is from there. At +1 and −3 that gave no clearly lower state that is counted.", "With r²SCAN, VASP also relaxed the states that are stable or nearly so in a larger supercell, of 162 atoms whose images lie 13.8 Å apart, and corrected them likewise. That changed their energies by +0.80 eV at +5, +0.34 eV at +4, −0.06 eV at +3, −0.05 eV at +2, −0.20 eV at +1, −0.45 eV at 0, −0.16 eV at −1, −0.15 eV at −2 and −0.13 eV at −3. HSE06 wasn't run in that cell, and its energies at those charges are given the same changes. A still larger cell might move a level by up to as much again, either way. Any other charge takes the change of the nearest one that was repeated, or of that one's earlier structure where the larger cell chose another. But the hybrid's state takes −0.13 eV at +1 instead, which is r²SCAN's change for another of its structures or spins.", "As the Fermi level rises through the gap, the defect's charge goes from +5 to +3, then +2, then +1, then 0, then −1, then −3. (+5/+3) lies 0.47 eV above the valence-band top and 7.35 eV below the conduction-band bottom. It takes more than one electron at once (negative U), and there the charge −2 lies 0.25 eV higher.", "Counting from the valence-band top, the study from r²SCAN's energies, in HSE06's gap of 7.79 eV on r²SCAN's structure, has (+5/+3) at 0.40 eV; (+3/+2) at 1.81 eV; (+2/+1) at 2.79 eV; (+1/0) at 3.22 eV; (0/−1) at 5.14 eV; (−1/−3) at 7.39 eV.", "At a charge of −3, it has 4 Si at 2.29 to 2.41 Å and 2 O at 2.61 to 2.67 Å, and one O atom has moved 1.2 Å away from it. At a charge of −1, it has 1 O at 1.61 Å, and one O atom has moved 1.9 Å off its site. At a charge of 0, with one unpaired electron and 66% of the atoms' spin on one P, it has 1 O at 1.65 Å, and 2 O atoms have moved 0.7 to 0.9 Å away from it. At a charge of +1, it has 2 O at 1.60 to 1.92 Å, and 7 O atoms have moved 0.8 to 1.0 Å off their sites. At a charge of +2, with one unpaired electron and 69% of the atoms' spin on one P, it has 1 O at 1.56 Å, and one Si atom has moved 1.5 Å away from it.", "The defect's own relaxation in HSE06 gained 0.05 eV at +5, 0.05 eV at +4, 0.54 eV at +3, 0.04 eV at +2, 0.37 eV at +1, 0.01 eV at 0, 0.03 eV at −1, 0.03 eV at −2 and 0.03 eV at −3.", "Its luminescence isn't settled, since the larger supercell changed its two charges' energies unequally, and gave no relaxation energy that applies to it. The atoms then move, by 14.7 amu^½ Å in mass-weighted distance. Any error in HSE06's gap passes into these energies.", "At a charge of +5 and +1 even the tetrahedra far from the defect turn, though they keep their bonds, so the energy there depends more than usual on the cell's size. At a charge of +5 the correction for the cell's size is 7.5 eV. It takes the charge as a point, and hasn't been tested here at so high a charge, so what rests on that state is less sure than usual. The study stops at a charge of +5, though the defect may have more electrons to lose. So a level may be missing where the Fermi level is low.", "In the study in r²SCAN, the last hole at a charge of +5 is bound hardly more deeply, if at all, than one that traps itself in the perfect crystal, which gains 0.68 eV with its self-interaction avoided. So it may belong or pass to the host, and that charge may not be stable. HSE06 often makes so wide a gap too narrow, by a few tenths of an eV or, in the widest, by over 2 eV, so levels may lie further from one edge or both than is given, and one just inside the true gap may be missed."], "on DD-RSH-CAM": ["Our DFT code then relaxed the perfect cell and 14 of the defect's structures in DD-RSH-CAM, on the same lattice. The perfect cell's atoms moved by up to 0.10 Å, which gained 1.10 eV, and the defect's structures were given the same moves beforehand. The valence-band top and the gap of 10.96 eV are DD-RSH-CAM's by our DFT code for the crystal's own cell, whose atoms were relaxed likewise, but on a k-mesh and with its symmetry kept. That widened the gap by 0.13 eV. DD-RSH-CAM's share of exact exchange falls from 100% at short range to 42% at long range, which is the inverse of the crystal's electronic permittivity, and is half way between at 0.3 Å.", "At each structure's end our DFT code searched for a lower electronic state, with the net spin free. The atoms were held in that search, so it can miss a state that is lower only once they have moved. For the states that count it found none more than 0.03 eV lower.", "At a charge of +3 the defect was also relaxed from the structure and spin that it has in HSE06, which gave no clearly lower state that it holds tightly. At a charge of +1 the defect was also relaxed from the structure and spin that it has in HSE06, which gave no clearly lower state that it holds tightly. Last, this hybrid relaxed the defect straight from each supplied structure. At +5, +4, −1 and −3 that gave the state that counts, whose gain on relaxing is from there. At +1 that gave no clearly lower state that is counted.", "With r²SCAN, VASP also relaxed the states that are stable or nearly so in a larger supercell, of 162 atoms whose images lie 13.8 Å apart, and corrected them likewise. That changed their energies by +0.80 eV at +5, +0.34 eV at +4, −0.06 eV at +3, −0.05 eV at +2, −0.20 eV at +1, −0.45 eV at 0, −0.16 eV at −1, −0.15 eV at −2 and −0.13 eV at −3. DD-RSH-CAM wasn't run in that cell, and its energies at those charges are given the same changes. A still larger cell might move a level by up to as much again, either way. Any other charge takes the change of the nearest one that was repeated, or of that one's earlier structure where the larger cell chose another. But the hybrid's state takes −0.13 eV at +1 and +1.72 eV at −3 instead, which is r²SCAN's change for another of its structures or spins.", "As the Fermi level rises through the gap, the defect's charge goes from +5 to +3, then +2, then +1, then 0, then −1, then −3. (+5/+3) lies 2.64 eV above the valence-band top and 8.32 eV below the conduction-band bottom. It takes more than one electron at once (negative U), and there the charge −2 lies 0.30 eV higher.", "Counting from the valence-band top, the study from r²SCAN's energies, in HSE06's gap of 7.8 eV, has (+5/+3) at 0.40 eV; (+3/+2) at 1.81 eV; (+2/+1) at 2.79 eV; (+1/0) at 3.22 eV; (0/−1) at 5.14 eV; (−1/−3) at 7.39 eV. That puts (+5/+3) 7.40 eV, (+3/+2) 5.98 eV, (+2/+1) 5.01 eV, (+1/0) 4.57 eV, (0/−1) 2.65 eV and (−1/−3) 0.40 eV below HSE06's conduction-band bottom.", "At a charge of −3, it has 2 Si at 2.09 to 2.13 Å, and 2 O atoms have moved 1.4 to 1.6 Å away from it. At a charge of −1, it has 1 O at 1.59 Å, and one O atom has moved 1.9 Å off its site. At a charge of 0, with one unpaired electron and 68% of the atoms' spin on one P, it has 1 O at 1.62 Å, and 2 O atoms have moved 0.7 to 1.0 Å away from it. At a charge of +1, it has 1 O at 1.56 Å, and 7 O atoms have moved 0.7 to 1.0 Å off their sites. At a charge of +2, with one unpaired electron and 69% of the atoms' spin on one P, it has 2 O at 1.55 to 1.86 Å, and one Si atom has moved 1.6 Å away from it.", "The defect's own relaxation in DD-RSH-CAM gained 0.87 eV at +5, 0.86 eV at +4, 0.66 eV at +3, 0.46 eV at +2, 0.53 eV at +1, 0.18 eV at 0, 0.43 eV at −1, 0.43 eV at −2 and 1.24 eV at −3.", "Its luminescence isn't settled, since the larger supercell changed its two charges' energies unequally, and gave no relaxation energy that applies to it. The atoms then move, by 13.7 amu^½ Å in mass-weighted distance. Any error in DD-RSH-CAM's gap passes into these energies.", "At a charge of +5, +1 and −3 even the tetrahedra far from the defect turn, though they keep their bonds, so the energy there depends more than usual on the cell's size. At a charge of +5 the correction for the cell's size is 7.4 eV. It takes the charge as a point, and hasn't been tested here at so high a charge, so what rests on that state is less sure than usual. The study stops at a charge of +5, though the defect may have more electrons to lose. So a level may be missing where the Fermi level is low.", "In the study in r²SCAN, the last hole at a charge of +5 is bound hardly more deeply, if at all, than one that traps itself in the perfect crystal, which gains 0.68 eV with its self-interaction avoided. So it may belong or pass to the host, and that charge may not be stable. In our tests on oxides of Zn, Cd or main-group metals, DD-RSH-CAM's gap was usually wider than the measured one, in nine of them by 0.7 eV on average. So this gap may be too wide, and levels may lie nearer one edge or both than is given."]}, "run_times": ["HSE06 single point, with a search for lower states, in our DFT code, 2 runs (72 to 73 atoms): 142 to 227 s each on 8 vCPUs (AMD EPYC).", "HSE06 relaxation, with a search for lower states, in our DFT code, 13 runs (72 to 73 atoms): 133 to 1,198 s each on 8 vCPUs (AMD EPYC, Intel Xeon).", "HSE06 band edges of the host in our DFT code (9 atoms): 10 s on 16 vCPUs (AMD EPYC).", "HSE06 relaxation of the host's own cell in our DFT code (9 atoms): 19 s on 8 vCPUs (AMD EPYC).", "HSE06 band edges of the host in our DFT code (9 atoms): 29 s on 8 vCPUs (Intel Xeon).", "DD-RSH-CAM single point, with a search for lower states, in our DFT code, 2 runs (72 to 73 atoms): 212 to 769 s each on 8 vCPUs (AMD EPYC, Intel Xeon).", "DD-RSH-CAM relaxation, with a search for lower states, in our DFT code, 13 runs (72 to 73 atoms): 233 to 2,403 s each on 8 vCPUs (AMD EPYC, Intel Xeon).", "DD-RSH-CAM band edges of the host in our DFT code (9 atoms): 22 s on 16 vCPUs (AMD EPYC).", "DD-RSH-CAM relaxation of the host's own cell in our DFT code (9 atoms): 56 s on 8 vCPUs (AMD EPYC).", "DD-RSH-CAM band edges of the host in our DFT code (9 atoms): 30 s on 8 vCPUs (AMD EPYC).", "HSE06 relaxation, with a search for lower states, in our DFT code, 3 runs (73 atoms): 13 to 17 s each on one H100.", "DD-RSH-CAM relaxation, with a search for lower states, in our DFT code, 3 runs (73 atoms): 23 to 33 s each on one H100.", "HSE06 single point of a reference in our DFT code (4 atoms): 20 s on 8 vCPUs (AMD EPYC).", "r²SCAN single point, with a search for lower states, in our DFT code, 8 runs (72 to 73 atoms): 26 to 88 s each on 8 vCPUs (AMD EPYC, AMD EPYC 9755, Intel Xeon).", "r²SCAN single point of a reference in our DFT code (4 atoms): 3 s on 8 vCPUs (AMD EPYC).", "G₀W₀ of the host in our DFT code (9 atoms): 6 s on 16 vCPUs (AMD EPYC).", "G₀W₀ of a doped supercell in our DFT code, 4 runs (73 atoms): 34 to 281 s each on 16 vCPUs (Intel Xeon)."]}